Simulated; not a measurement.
{"formula": "SrPb2Br6", "space_group": "C2/m", "property": "effective masses", "method": {"name": "r²SCAN+rVV10 without spin–orbit coupling or phonons, as the bare bands' conductivity masses, averaged over each edge's carriers at 300 K", "program": "The DFT code and BoltzTraP2 26.3.1", "known_error": "Without spin–orbit coupling, masses in compounds of Tl, Pb, Bi, Po or At can be far off, and in our tests on two lead chalcogenides were about four times the measured ones or more."}, "notes": ["A carrier's mass is the harmonic mean over directions.", "The distance to the next band is the least at one k-point, among the states within 0.1 eV of the edge.", "Spin–orbit coupling on its heavy atoms can change the masses markedly.", "Coordinates of k are in the reciprocal axes of the conventional cell.", "The remaining notes are on the crystal's structure and ground state.", "Without spin–orbit coupling, the gap in r²SCAN+rVV10 of a halide of Tl or Pb is typically about 10% too narrow.", "With spin–orbit coupling a gap in r²SCAN+rVV10 is usually too narrow, so it needn't be nearer the real one than the gap without."], "caution": "The crystal's structure or ground state is in some doubt; see the notes after the results.", "structure": {"cell": {"a": 17.854, "b": 4.531, "c": 7.722, "beta": 87.38}, "sites": [["Sr", "2a", 0, 0, 0], ["Pb", "4i", 0.3517, 0, 0.5938], ["Br", "4i", 0.1577, 0, 0.143], ["Br", "4i", 0.1878, 0, 0.656], ["Br", "4i", 0.52, 0, 0.7382]], "relaxed_in": "r²SCAN+rVV10", "starting_structure": "a calculated one from the Alexandria database"}, "values": {"electron_mass_mₑ": 0.57, "electron_masses_by_direction_mₑ": {"along b": 0.31, "at 3° from the normal to the bc plane": 0.66, "at 3° from c": 1.9}, "electron_density_of_states_mass_mₑ": 0.69, "effective_density_of_conduction_states_at_300_K_per_cm3": 1.4e+19, "conduction_bottom_at": "zone-boundary point k = (0, 0, 0.5)", "distance_to_the_next_conduction_band_eV": 0.71, "hole_mass_mₑ": 2.8, "hole_masses_by_direction_mₑ": {"at 5° from c": 1.8, "along b": 3.8, "at 5° from the normal to the bc plane": 4.0}, "hole_density_of_states_mass_mₑ": 5.1, "effective_density_of_valence_states_at_300_K_per_cm3": 2.9e+20, "valence_top_at": "near k = (1, 0.18, 0.5)", "distance_to_the_next_valence_band_eV": 0.0}, "ground_state": {"method": "r²SCAN+rVV10", "program": "dft", "energy_above_hull_meV_per_atom": 30, "magnetic_order": "none"}, "notes_on_the_results": {"notes": ["The remaining notes are on the crystal's structure and ground state.", "The crystal's relaxation moved far from the starting structure.", "The crystal's strongest bonds, judged by their lengths, formed layers before its relaxation, and now form a three-dimensional network."]}, "run_times": {"this_property": ["r²SCAN+rVV10 single point with band energies, 6 runs (9 atoms, 36 k-points): from 7 s (bands at 50 k-points) to 18 s (bands at 255 k-points) on 16 vCPUs, summing to 68 s.", "r²SCAN+rVV10 single point with band energies (9 atoms, 36 k-points, bands at 1 k-point): 5 s on 4 vCPUs (Intel Xeon).", "BoltzTraP2, band interpolation and Boltzmann transport (9 atoms, 5 bands, 647 irreducible k-points): 24 s on 4 vCPUs (Intel Xeon).", "Together these used 20 vCPU-minutes."]}}